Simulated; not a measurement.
{"formula": "ThAsTe", "space_group": "P4/nmm", "property": "relaxed structure and formation energy", "method": {"name": "r²SCAN+rVV10", "program": "our DFT code", "known_error": "On compounds with a large volume per atom in our tests, it missed measured formation enthalpies by 0.06 eV per atom and volumes by 1.7% on average. Its competing phases and elements may have used one too. Put on one zero, their energies agreed within 0.13 meV per atom in nine of ten, but about one magnetic run in fifty ended in another state."}, "notes": ["A learned potential took the relaxation's first steps, and DFT finished it. No distortion of lower symmetry was looked for, except any that an order of spins or orbitals brings, so the crystal may be unstable against one.", "The values with spin–orbit coupling rest on a further run, with no atom moved. All the others leave it out. In our tests on ThN and ThTe, the coupling raised the formation energy by 0.01 eV per atom in our DFT code, but by 0.06 and 0.03 in VASP.", "The hull is built from a list of measured and predicted phases of these elements, in the same method. Most of those were relaxed by a learned potential and then loosely by DFT, which in a few left the potential's cell as it was.", "In our tests the cohesive energies of Th to Cm missed by up to 1 eV per atom.", "The states at the Fermi level are averaged over about 0.1 eV.", "The formation energy is relative to fcc Th, grey As and trigonal Te.", "A real form can lie above another if it is made at high pressure or temperature. DFT can also misrank two forms, as r²SCAN puts rutile above anatase, and hcp Co above bcc.", "Thorium has no stable isotope, so this crystal is radioactive."], "structure": {"origin_choice": 2, "cell": {"a": 4.309, "c": 8.829}, "sites": [["Th", "2c", 0.25, 0.25, 0.2415], ["As", "2a", 0.75, 0.25, 0], ["Te", "2c", 0.25, 0.25, 0.6282]], "relaxed_in": "r²SCAN+rVV10", "before_relaxation": {"source": "a calculated one from the Materials Project", "space_group": "P4/nmm", "origin_choice": 2, "cell": {"a": 4.321, "c": 8.902}, "sites": [["Th", "2c", 0.25, 0.25, 0.2404], ["As", "2a", 0.75, 0.25, 0], ["Te", "2c", 0.25, 0.25, 0.6285]]}}, "values": {"formation_energy_eV_per_atom": -1.371, "energy_above_hull_meV_per_atom": 12, "cohesive_energy_eV_per_atom": 5.34, "band_gap_eV": 0.0, "states_at_fermi_level_per_eV_per_atom": 0.21, "unenhanced_sommerfeld_coefficient_mJ_per_K2_per_mol_of_atoms": 0.5, "density_g_per_cm3": 8.8, "volume_Å3_per_atom": 27.32, "magnetic_order": "none", "formation_energy_with_spin_orbit_eV_per_atom": -1.367, "band_gap_with_spin_orbit_eV": 0.0, "states_at_fermi_level_with_spin_orbit_per_eV_per_atom": 0.2, "dimensions_of_bonding": 3, "is_polar": false, "nearest_neighbours_Å": {"Th–As": 3.03, "Th–Te": 3.26}, "neighbours": {"Th": "4 As at 3.03 Å and 5 Te (4 at 3.26 and 1 at 3.41 Å)", "As": "4 Th at 3.03 Å and 4 As at 3.05 Å", "Te": "5 Th (4 at 3.26 and 1 at 3.41 Å)"}, "lowest_mixture_of_other_formulas": [{"formula": "ThAs2", "space_group": "Pnma", "share_of_atoms": 0.5, "formation_energy_eV_per_atom": -1.236, "structure_is_by_analogy": true}, {"formula": "ThTe2", "space_group": "Pnma", "share_of_atoms": 0.5, "formation_energy_eV_per_atom": -1.425, "structure_is_by_analogy": true}], "energy_above_that_mixture_meV_per_atom": -40}, "notes_on_the_results": {"notes": ["Through its 4 As and 5 Te, Th shares faces with 4 Th, edges with 8 Th, and corners with 4 Th.", "The crystal lies 12 meV per atom above another structure of this formula, one built by analogy with a form of UAsTe, in space group I4/mmm. That structure has a formation energy of −1.383 eV per atom and 27.3 Å³ per atom, and is listed with 6 atoms in its primitive cell. On its own mesh of k-points, that structure's gap is zero in r²SCAN+rVV10.", "The relaxed crystal is itself among the listed phases, one from the Materials Project, and the Materials Project or the COD lists a sample in its space group.", "No lower state came from starting with parallel spins."]}, "run_times": {"relaxation_and_ground_state": ["Our DFT code, r²SCAN+rVV10 single point, 5 runs (6 atoms): from 5 s (192 k-points, light settings) to 12 s (192 k-points, spin-polarised, light settings) on 4 vCPUs (AMD EPYC), summing to 51 s.", "Our DFT code, r²SCAN+rVV10 relaxation (6 atoms, 216 k-points, 6 steps): 20 s on 4 vCPUs (AMD EPYC).", "Our DFT code, r²SCAN+rVV10 relaxation (6 atoms, 512 k-points, 4 steps): 12 s on 16 vCPUs (AMD EPYC).", "Our DFT code, r²SCAN+rVV10 single point with band energies (6 atoms, 294 k-points, bands at 144 k-points): 7 s on 16 vCPUs (AMD EPYC).", "Our DFT code, r²SCAN+rVV10 single point with density of states (6 atoms, 128 k-points, 1,024-point k-mesh for the density of states): 14 s on 4 vCPUs (AMD EPYC).", "Our DFT code, r²SCAN+rVV10+SOC single point with density of states (6 atoms, 128 k-points, 1,024-point k-mesh for the density of states): 16 s on 16 vCPUs (AMD EPYC).", "Together these used 15 vCPU-minutes."]}}